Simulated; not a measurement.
{"formula": "LaYS2", "space_group": "R3m", "property": "optical response and colour of a metal", "method": {"name": "r²SCAN", "program": "dft", "known_error": "In our tests on 21 metals, its reflectance near 633 nm missed the measured one by 4 percentage points in the median, but by 19 to 28 in copper, TiN and AuAl₂, and in an earlier test by 38 in VN."}, "notes": ["The spectrum is that of independent particles, without local fields or spin–orbit coupling. The free electrons' damping isn't calculated, but taken as 0.1 eV. The transitions between bands are smeared by 0.1 eV, and their lifetimes, which would smooth peaks and dips, are left out.", "A reflectance is a flat surface's at normal incidence, and the colour is that of its mirror reflection in daylight. They and ε are means over polarisations. The film is free-standing and has that mean ε, and the sunlight is AM1.5G. The sphere is far smaller than the wavelength, and a value for a range is a mean over photon energy.", "r²SCAN misplaces the f levels of La, so the transitions from or to them are unreliable.", "The lowest plasmon is taken as the first energy at which ε₁ rises through zero with an ε₂ under 2, or under 5 if that zero is sharp. The strongest peak of energy loss can lie far higher. Over 8 eV ε₁ often grazes zero, so the plasmon can be many eV wide, and another zero could have counted. Its energy hasn't been tested against measurement."], "structure": {"cell": {"a": 3.953, "c": 20.988}, "sites": [["La", "3a", 0, 0, 0], ["Y", "3a", 0, 0, 0.1773], ["S", "3a", 0, 0, 0.5805], ["S", "3a", 0, 0, 0.7632]], "relaxed_in": "r²SCAN", "starting_structure": "a calculated one from the Alexandria database"}, "values": {"unscreened_plasma_energy_of_free_electrons_eV": 2.25, "least_unscreened_plasma_energy_over_polarisations_eV": 1.72, "polarisation_of_plasmon_and_onset": "across c", "lowest_plasmon_eV": 14.54, "interband_onset_eV": 0.35, "reflectance_percent": {"450 nm": 23, "550 nm": 34, "633 nm": 58, "650 nm": 62}, "permittivity_at_633_nm": {"ε1": -4.2, "ε2": 4.1}, "interband_ε2": {"0.5 eV": 13, "0.75 eV": 50, "1 eV": 52, "1.25 eV": 30, "1.5 eV": 13, "2 eV": 3.9, "3 eV": 3.0, "5 eV": 4.6}, "plasmonic_quality_−ε1/ε2_at_633_nm": 1.0, "colour_CIELAB": {"L*": 67, "a*": 16, "b*": 21, "C*": 26}, "sunlight_absorbed_by_an_opaque_piece_percent": 47, "daylight_through_a_10_nm_film_percent": 67, "width_of_hyperbolic_range_eV": 0.0, "absorption_of_a_small_sphere_in_water_um2_per_um3": {"400 to 700 nm": 37, "700 to 1350 nm": 6.4}, "mean_interband_ε2_from_800_to_2500_nm": 35}, "ground_state": {"method": "r²SCAN", "program": "dft", "energy_above_hull_meV_per_atom": 58, "magnetic_order": "none"}, "notes_on_the_results": {"notes": ["The free electrons' plasma energy is 2.25 eV (2.5 across c and 1.7 along c). The plasmon is given for light polarised across c, where the crystal conducts best. That polarisation's ε₁ first rises through zero at 0.35 eV, but with an ε₂ of 14 that is too damped to count as a plasmon. The lowest zero that is sharp, or has little loss, is the plasmon at 14.54 eV.", "Up to 8 eV, the mean ε₂ of the transitions between bands has local peaks of 53 at 0.9 eV and 8.2 at 6.2 eV. For light polarised across c, the ε₂ of the transitions between bands first reaches 1 at 0.35 eV. A clear window, in which it stays under 1 just above the plasmon, is looked for only where the plasmon lies under 5 eV.", "At 633 nm, depending on the polarisation, it reflects 59% across c and 55% along c, a contrast of 4 points.", "Between 0.5 and 5 eV, a small sphere of it in water absorbs with its most prominent peak at 2.03 eV, where its cross-section for each volume is 54 μm² per μm³ and ε is −3.4 + 3.9i for the polarisation that absorbs most. The sphere's plasmon needs ε₁ near −3.5 and a small ε₂.", "From 7.58 eV to 7.98 eV, ε₁ is negative for one polarisation and positive for another, and that is the widest of several such stretches. But to count as hyperbolic it has to be larger in size than ε₂ in both, and no such range is 0.05 eV wide. Within that stretch it comes nearest at 7.76 eV, where ε is 0.46 + 5.7i across c and −0.52 + 6.7i along c.", "The remaining notes are on the crystal's structure and ground state.", "The crystal lies 58 meV per atom above another structure of this formula, one built by analogy with a form of LaTmS₂, in space group R-3m."]}, "run_times": {"this_property": ["r²SCAN single point with independent-particle optics (4 atoms, 784 k-points, 63 bands, k·p interpolation between the k-points): 60 s on 4 vCPUs (Intel Xeon)."]}}